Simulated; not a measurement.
{"series": "surface segregation, as the dopant changes (its sublattice: anion sites; crystal: AlN; face: (10-10); cover: none)", "what_changes": "the dopant", "about": "These values are gathered from the members' own records, and the series may have further members that aren't given here. A pair of members is compared in the methods that have both. The methods disagree on it if two put it in opposite orders, each by more than any stated margin, and it's otherwise too close to tell if one is within that margin. Signs are counted likewise. A percentage is null where the mean size is within the margin. Agreement between methods doesn't show that they're right.", "quantities": [{"quantity": "the segregation energy from a deep layer to the lowest site in the outermost layer of the atoms that it replaces, with any cover left in place, in eV", "methods_and_checks": ["Plane-wave PAW DFT on slabs in the DFT code, with no zero-point terms. The structures were relaxed with r²SCAN+rVV10, and any other method is a single point on those. This sort of step missed our check against measurements. Against 6 measured segregation enthalpies on Si(001) and Ge(001), r²SCAN+rVV10 was off by 0.29 eV on average (53% of their mean size), and too low in 4. On the same structures the error was 0.30 eV (53%) in HSE06-D3(BJ), 0.26 eV (47%) in rev-vdW-DF2, 0.28 eV (51%) in RPBE. Of 9 differences over 0.3 eV between those cases, r²SCAN+rVV10 had the right sign in 8, and was off by 0.39 eV (72%) on average. The references are all one laboratory's, from growth that may not have reached equilibrium, and no compound was checked. RPBE has no dispersion term, so can put a state that dispersion binds, as it does a large adsorbed molecule, far too high. The methods' agreement is therefore also counted without it. "], "members": [{"member": "As", "r²SCAN+rVV10": -4.02, "HSE06-D3(BJ)": -3.81, "rev-vdW-DF2": -3.92, "RPBE": -4.07, "ωB97M-V": -4.0}, {"member": "C", "r²SCAN+rVV10": -0.85, "HSE06-D3(BJ)": -0.99, "rev-vdW-DF2": -0.68, "RPBE": -0.65}, {"member": "P", "r²SCAN+rVV10": -3.1, "HSE06-D3(BJ)": -2.92, "rev-vdW-DF2": -2.95, "RPBE": -3.03, "ωB97M-V": -3.13}, {"member": "S", "note": "Its own record lists a doubt. Its deep reference's carrier lies at the surface, so the value depends on that depth.", "r²SCAN+rVV10": -3.26, "HSE06-D3(BJ)": -3.26, "rev-vdW-DF2": -3.08, "RPBE": -3.21}, {"member": "Sb", "note": "Its own record lists a doubt.", "r²SCAN+rVV10": -6.98, "HSE06-D3(BJ)": -6.52, "rev-vdW-DF2": -6.7, "RPBE": -6.89, "ωB97M-V": -6.78}], "agreement": {"margin": 0.03, "all methods but RPBE": {"on_each_member's_sign": {"agree": 5, "disagree": 0}, "on_each_pair's_order": {"agree": 10, "disagree": 0}}, "all methods": {"on_each_member's_sign": {"agree": 5, "disagree": 0}, "on_each_pair's_order": {"agree": 10, "disagree": 0}}, "HSE06-D3(BJ) against r²SCAN+rVV10": {"on_each_member's_sign": {"agree": 5, "disagree": 0}, "on_each_pair's_order": {"agree": 10, "disagree": 0}, "mean_difference": 0.142, "mean_absolute_difference_as_percent_of_the_mean_size": 5.4, "mean_absolute_difference_in_changes_between_members_as_percent_of_their_mean_size": 10.7}, "rev-vdW-DF2 against r²SCAN+rVV10": {"on_each_member's_sign": {"agree": 5, "disagree": 0}, "on_each_pair's_order": {"agree": 10, "disagree": 0}, "mean_difference": 0.176, "mean_absolute_difference_as_percent_of_the_mean_size": 4.8, "mean_absolute_difference_in_changes_between_members_as_percent_of_their_mean_size": 3.0}, "ωB97M-V against r²SCAN+rVV10": {"on_each_member's_sign": {"agree": 3, "disagree": 0}, "on_each_pair's_order": {"agree": 3, "disagree": 0}, "mean_difference": 0.0633, "mean_absolute_difference_as_percent_of_the_mean_size": 1.8, "mean_absolute_difference_in_changes_between_members_as_percent_of_their_mean_size": 5.9}, "RPBE against r²SCAN+rVV10": {"on_each_member's_sign": {"agree": 5, "disagree": 0}, "on_each_pair's_order": {"agree": 10, "disagree": 0}, "mean_difference": 0.072, "mean_absolute_difference_as_percent_of_the_mean_size": 2.5, "mean_absolute_difference_in_changes_between_members_as_percent_of_their_mean_size": 4.1}}}, {"quantity": "the segregation energy from a deep layer to the lowest site in the second outermost layer of the atoms that it replaces, with any cover left in place, in eV", "methods_and_checks": ["Plane-wave PAW DFT on slabs in the DFT code, with no zero-point terms. The structures were relaxed with r²SCAN+rVV10, and any other method is a single point on those. This sort of step missed our check against measurements. Against 6 measured segregation enthalpies on Si(001) and Ge(001), r²SCAN+rVV10 was off by 0.29 eV on average (53% of their mean size), and too low in 4. On the same structures the error was 0.30 eV (53%) in HSE06-D3(BJ), 0.26 eV (47%) in rev-vdW-DF2, 0.28 eV (51%) in RPBE. Of 9 differences over 0.3 eV between those cases, r²SCAN+rVV10 had the right sign in 8, and was off by 0.39 eV (72%) on average. The references are all one laboratory's, from growth that may not have reached equilibrium, and no compound was checked. RPBE has no dispersion term, so can put a state that dispersion binds, as it does a large adsorbed molecule, far too high. The methods' agreement is therefore also counted without it. "], "members": [{"member": "As", "r²SCAN+rVV10": -1.44, "HSE06-D3(BJ)": -1.3, "rev-vdW-DF2": -1.38, "RPBE": -1.44, "ωB97M-V": -1.32}, {"member": "C", "r²SCAN+rVV10": -0.49, "HSE06-D3(BJ)": -0.44, "rev-vdW-DF2": -0.52, "RPBE": -0.49}, {"member": "P", "r²SCAN+rVV10": -0.94, "HSE06-D3(BJ)": -0.84, "rev-vdW-DF2": -0.85, "RPBE": -0.86, "ωB97M-V": -0.87}, {"member": "S", "note": "Its own record lists a doubt. Its deep reference's carrier lies at the surface, so the value depends on that depth.", "r²SCAN+rVV10": -1.03, "HSE06-D3(BJ)": -1.04, "rev-vdW-DF2": -0.92, "RPBE": -0.99}, {"member": "Sb", "note": "Its own record lists a doubt.", "r²SCAN+rVV10": -4.86, "HSE06-D3(BJ)": -4.3, "rev-vdW-DF2": -4.94, "RPBE": -5.36, "ωB97M-V": -4.42}], "agreement": {"margin": 0.03, "all methods but RPBE": {"on_each_member's_sign": {"agree": 5, "disagree": 0}, "on_each_pair's_order": {"agree": 10, "disagree": 0}}, "all methods": {"on_each_member's_sign": {"agree": 5, "disagree": 0}, "on_each_pair's_order": {"agree": 10, "disagree": 0}}, "HSE06-D3(BJ) against r²SCAN+rVV10": {"on_each_member's_sign": {"agree": 5, "disagree": 0}, "on_each_pair's_order": {"agree": 10, "disagree": 0}, "mean_difference": 0.168, "mean_absolute_difference_as_percent_of_the_mean_size": 9.8, "mean_absolute_difference_in_changes_between_members_as_percent_of_their_mean_size": 13.3}, "rev-vdW-DF2 against r²SCAN+rVV10": {"on_each_member's_sign": {"agree": 5, "disagree": 0}, "on_each_pair's_order": {"agree": 10, "disagree": 0}, "mean_difference": 0.03, "mean_absolute_difference_as_percent_of_the_mean_size": 4.2, "mean_absolute_difference_in_changes_between_members_as_percent_of_their_mean_size": 5.4}, "ωB97M-V against r²SCAN+rVV10": {"on_each_member's_sign": {"agree": 3, "disagree": 0}, "on_each_pair's_order": {"agree": 3, "disagree": 0}, "mean_difference": 0.21, "mean_absolute_difference_as_percent_of_the_mean_size": 8.7, "mean_absolute_difference_in_changes_between_members_as_percent_of_their_mean_size": 9.4}, "RPBE against r²SCAN+rVV10": {"on_each_member's_sign": {"agree": 5, "disagree": 0}, "on_each_pair's_order": {"agree": 10, "disagree": 0}, "mean_difference": -0.076, "mean_absolute_difference_as_percent_of_the_mean_size": 7.1, "mean_absolute_difference_in_changes_between_members_as_percent_of_their_mean_size": 13.0}}}]}